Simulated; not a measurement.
{"formula": "Rb12Au6O", "space_group": "R-3", "property": "plasma frequency and Fermi velocity", "method": {"name": "r²SCAN", "program": "The DFT code and BoltzTraP2 26.3.1", "known_error": "In our tests on 28 metals, its plasma frequencies missed the measured ones by 13% in the median and were mostly too high, most of all in the magnets Fe and FeSn, at 1.7 and 2.6 times the measured."}, "notes": ["BoltzTraP2 interpolated the bands from 1074 irreducible k-points. The sums over the Fermi surface are at 300 K, without spin–orbit coupling. The plasma frequency is Drude's, unscreened. All electrons are taken to have one mean free path λ, which isn't calculated. Correlations that make electrons heavier are left out."], "values": {"plasma_frequency_eV": 1.21, "rms_fermi_velocity_1e5_m_per_s": 1.86, "resistivity_times_mean_free_path_1e-16_ohm_m2": 69.1, "lowest_plasma_frequency_eV": 1.2, "highest_plasma_frequency_eV": 1.23, "resistivity_times_mean_free_path_along_best_axis_1e-16_ohm_m2": 64.9, "resistivity_times_mean_free_path_along_worst_axis_1e-16_ohm_m2": 71.3}, "structure": {"cell": {"a": 14.704, "c": 13.698}, "sites": [["Rb", "18f", 0.0344, 0.2162, 0.3967], ["Rb", "18f", 0.0555, 0.1793, 0.8897], ["Au", "18f", 0.0502, 0.4399, 0.3122], ["O", "3a", 0, 0, 0]], "relaxed_in": "r²SCAN", "starting_structure": "a calculated one from the Alexandria database"}, "ground_state": {"method": "r²SCAN", "program": "dft", "energy_above_hull_meV_per_atom": 56, "magnetic_order": "none"}, "notes_on_the_results": {"notes": ["The plasma frequency is 1.20 eV in the ab plane and 1.23 along c, with a root mean square of 1.21. On their own k-mesh, these sums have 0.73 states per eV and atom at the Fermi level.", "The resistivity times λ is 71.3 × 10⁻¹⁶ Ω m² in the ab plane and 64.9 along c, with a harmonic mean of 69.1."]}, "run_times": {"this_property": ["r²SCAN single point with band energies, 10 runs (19 atoms, 4×4×4 k-mesh): from 21 s (bands at 19 k-points) to 2.2 min (bands at 320 k-points) on 16 vCPUs (Intel Xeon), summing to 14 min.", "BoltzTraP2, band interpolation and Boltzmann transport, 5 runs (19 atoms, 7 bands): from 2 s (19 irreducible k-points) to 6 s (1,074 irreducible k-points) on 4 vCPUs (Intel Xeon), summing to 14 s.", "Together these used 3.8 vCPU-hours."]}}